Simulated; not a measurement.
{"formula": "Fr2Sn3Te5", "space_group": "C2/m", "property": "relaxed structure and formation energy", "method": {"name": "r²SCAN+rVV10", "program": "dft", "known_error": "On compounds with a large volume per atom in our tests, it missed measured formation enthalpies by 0.06 eV per atom and volumes by 1.7% on average."}, "notes": ["A learned potential took the relaxation's first steps, and DFT finished it. No distortion of lower symmetry was looked for, except any that an order of spins or orbitals brings, so the crystal may be unstable against one.", "The values with spin–orbit coupling rest on a further run, with no atom moved. All the others leave it out.", "The hull is built from a list of measured and predicted phases of these elements, in the same method. Most of those were relaxed by a learned potential and then loosely by DFT, which in a few left the potential's cell as it was.", "A label such as Sn1 counts that element's sites, in the structure's order.", "Our list of phases has no other structure of this formula, so none was compared.", "Nearly all the compounds of Fr from which the hull is built are copies of like elements' compounds, so a missing competing phase is likelier than usual.", "Francium has no stable isotope, so this crystal is radioactive."], "caution": "Some of these results are doubtful; see the notes after them.", "structure": {"cell": {"a": 18.057, "b": 4.563, "c": 11.91, "beta": 121.07}, "sites": [["Fr", "4i", 0.1833, 0, 0.749], ["Sn", "2a", 0, 0, 0], ["Sn", "4i", 0.4408, 0, 0.6838], ["Te", "2d", 0, 0.5, 0.5], ["Te", "4i", 0.1551, 0, 0.3001], ["Te", "4i", 0.4064, 0, 0.0664]], "relaxed_in": "r²SCAN+rVV10", "before_relaxation": {"source": "a guess, made by putting other elements into another crystal's structure, with its cell estimated from like compounds, by learned potentials and a fit to DFT's volumes", "space_group": "C2/m", "cell": {"a": 17.976, "b": 4.64, "c": 12.021, "beta": 120}, "sites": [["Fr", "4i", 0.1799, 0, 0.748], ["Sn", "2a", 0, 0, 0], ["Sn", "4i", 0.4393, 0, 0.684], ["Te", "2d", 0, 0.5, 0.5], ["Te", "4i", 0.1551, 0, 0.2961], ["Te", "4i", 0.4073, 0, 0.0696]]}}, "values": {"formation_energy_eV_per_atom": -0.586, "energy_above_hull_meV_per_atom": 32, "band_gap_eV": 0.28, "gap_is_direct": false, "least_direct_gap_eV": 0.36, "density_g_per_cm3": 5.69, "volume_Å3_per_atom": 42.03, "magnetic_order": "none", "formation_energy_with_spin_orbit_eV_per_atom": -0.582, "band_gap_with_spin_orbit_eV": 0.26, "least_direct_gap_with_spin_orbit_eV": 0.32, "dimensions_of_bonding": 3, "is_polar": false, "nearest_neighbours_Å": {"Sn–Te": 2.83, "Fr–Te": 3.85}, "neighbours": {"Fr": "7 Te (3 at 3.85, 2 at 3.98 and 2 at 4.04 Å)", "Sn1": "6 Te (4 at 3.17 and 2 at 3.21 Å) [SnTe₆ octahedron]", "Sn2": "4 Te (1 at 2.83, 1 at 2.89 and 2 at 2.93 Å) [SnTe₄, with angles of 102, 103, 105 and 121°]", "Te1": "2 Sn at 2.89 Å (180° apart) and 4 Fr at 3.85 Å", "Te2": "3 Sn (2 at 2.93 and 1 at 3.21 Å) and 2 Fr at 3.98 Å", "Te3": "3 Sn (1 at 2.83 and 2 at 3.17 Å) and 3 Fr (1 at 3.85 and 2 at 4.04 Å)"}, "lowest_mixture_of_other_formulas": [{"formula": "SnTe", "space_group": "Fm-3m", "share_of_atoms": 0.44, "formation_energy_eV_per_atom": -0.283, "structure_is_from": "the Materials Project"}, {"formula": "Fr3SnTe3", "space_group": "C2/c", "share_of_atoms": 0.28, "formation_energy_eV_per_atom": -1.017, "structure_is_by_analogy": true}, {"formula": "Fr2SnTe4", "space_group": "Pnma", "share_of_atoms": 0.28, "formation_energy_eV_per_atom": -0.743, "structure_is_by_analogy": true}], "energy_above_that_mixture_meV_per_atom": 32}, "notes_on_the_results": {"notes": ["With a gap as narrow as this crystal's, r²SCAN+rVV10 can put the wrong valley lowest, as it does in Ge.", "Through its 6 Te, Sn1 shares edges with 6 Sn. Through its 4 Te, Sn2 shares edges with 2 Sn, and corners with 3 Sn (Sn–Te–Sn 102 to 180°). That count leaves out Fr.", "The formation energy is relative to bcc Fr (a calculated form, as the solid has never been made), grey Sn and trigonal Te.", "The relaxed crystal is itself among the listed phases, one built by analogy with a form of Cs₂Sn₃Te₅.", "No moments survive from a start with parallel spins.", "The band gap is indirect, from a point near k = (0.97, 0.25, 0.02) to a point near k = (0.35, 0, −0.32). The least direct gap lies at a point near k = (0.28, 0, −0.36). Here k is in the reciprocal axes of the conventional cell.", "Spin–orbit coupling changes the gap by at most a third, and on average narrows the direct gaps by under a third of the least one, so the bands are taken not to be inverted by it.", "In r²SCAN+rVV10, a gap as narrow as this crystal's is often half the real one, or less."]}, "run_times": {"relaxation_and_ground_state": ["The learned potential PET-MAD, first guess at the structure, which DFT may not use (10 atoms): 9 s on 4 vCPUs (Intel Xeon).", "r²SCAN+rVV10 single point, 4 runs (10 atoms): from 32 s (36 k-points, light settings) to 1.9 min (24 k-points, spin-polarised) on 4 vCPUs (Intel Xeon), summing to 4.2 min.", "r²SCAN+rVV10 relaxation, 2 runs (10 atoms): 48 s (96 k-points, 2 steps) and 3.6 min (48 k-points, 9 steps) on 16 vCPUs (Intel Xeon).", "r²SCAN+rVV10 single point with band energies, 4 runs (10 atoms, 60 k-points): from 27 s (bands at 26 k-points) to 51 s (bands at 67 k-points) on 16 vCPUs (Intel Xeon), summing to 2.5 min.", "r²SCAN+rVV10+SOC single point with band energies, 2 runs (10 atoms, 36 k-points): 69 s (bands at 14 k-points) and 22 min (with a search for the band edges over many further k-points) on 16 vCPUs (Intel Xeon).", "Together these used 8.2 vCPU-hours."]}}